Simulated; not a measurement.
{"formula": "RbCaBr3", "space_group": "Pnma", "property": "surface energy and band edges", "of": {"face": "(0 0 1)", "termination": "2 Br, with Br at 0.84 Å beneath it as cut"}, "method": {"name": "r²SCAN+rVV10 on a slab, with HSE06 for the band edges that are marked so", "program": "dft", "known_error": "In our tests on ten faces, ionisation energies were on average 0.4 eV off in HSE06 and 0.8 in r²SCAN, and up to 1.1 and 1.7 too low (MgO), and seven faces' affinities 0.3 and 0.4 eV off on average, and up to 0.9 and 1.2; the surface energy is untested."}, "notes": ["The band edges are the crystal's own, and leave out the face's states in the gap.", "The cut breaks 6.7 Rb–Br (3.42 to 3.67 Å) and 4.5 Ca–Br (2.87 Å) bonds per nm², for the two new faces together.", "The slab is bare and stoichiometric. A learned potential (PET-OMat) chose its cut and starting positions, from which r²SCAN+rVV10 relaxed it, with its middle held. A reconstruction may have been missed.", "The remaining notes are on the crystal's structure and ground state.", "The gap of a halide in r²SCAN+rVV10 is typically 25 to 35% too narrow, by our tests."], "values": {"surface_energy_J_per_m2": 0.34, "ionisation_energy_eV": 7.41, "electron_affinity_eV": 2.02, "ionisation_energy_hse06_eV": 7.88, "electron_affinity_hse06_eV": 1.92, "gap_at_face_eV": 5.02, "filled_surface_states_above_valence_top_eV": 0.37, "tensile_surface_stress_averaged_over_directions_N_per_m": 0.1, "outer_atoms_move_out_from_slab_middle_A": {"Br": -0.03}}, "structure": {"cell": {"a": 8.028, "b": 11.119, "c": 7.648}, "sites": [["Rb", "4c", 0.0708, 0.25, 0.477], ["Ca", "4a", 0, 0, 0], ["Br", "4c", 0.4865, 0.25, 0.5843], ["Br", "8d", 0.1984, 0.5424, 0.6938]], "relaxed_in": "r²SCAN+rVV10", "starting_structure": "a calculated one from the Materials Cloud three-dimensional crystals database, as copied in the data set Massive Atomic Diversity", "slab": {"atoms": 60, "thickness_A": 22.9, "surface_cell": {"a": 8.03, "b": 11.12, "gamma": 90.0}}}, "ground_state": {"method": "r²SCAN+rVV10", "program": "dft", "energy_above_hull_meV_per_atom": 6, "magnetic_order": "none"}, "notes_on_the_results": {"notes": ["The remaining notes are on the crystal's structure and ground state.", "The crystal lies 6 meV per atom above another structure of this formula, one built by analogy with a form of KCaBr₃, in space group Cmcm."]}, "run_times": {"this_property": ["The learned potential PET-OMat, first guess at the structure, which DFT may not use (20 atoms): 9 s on 4 vCPUs (Intel Xeon).", "The learned potential PET-OMat, screening and relaxations of candidate slabs, 3 runs (at most 128 atoms): from 49 s (1 face) to 7.9 min (13 faces) on 16 vCPUs (AMD EPYC), summing to 9.7 min.", "r²SCAN+rVV10 single point, 10 runs (cell with vacuum): from 9 s (20 atoms, 9 k-points) to 31 s (60 atoms, 6 k-points) on 16 vCPUs (AMD EPYC), summing to 3.3 min.", "r²SCAN+rVV10 single point, 6 runs (20 atoms): from 13 s (3×3×3 k-mesh) to 24 s (9 k-points, cell with vacuum) on 4 vCPUs (AMD EPYC), summing to 1.9 min.", "r²SCAN+rVV10 relaxation in a fixed cell, 8 runs (cell with vacuum): from 15 s (20 atoms, 6 k-points, 5 steps) to 57 s (60 atoms, 6 k-points, 5 steps) on 16 vCPUs (AMD EPYC), summing to 5.0 min.", "r²SCAN+rVV10 single point with band energies, 4 runs (cell with vacuum): from 63 s (40 atoms, 9 k-points, bands at 16 k-points) to 2.0 min (60 atoms, 6 k-points, bands at 14 k-points) on 16 vCPUs (AMD EPYC), summing to 6.0 min.", "r²SCAN+rVV10 single point with band energies, 2 runs (20 atoms, bands at 1 k-point): 12 s (8 k-points) and 13 s (18 k-points) on 4 vCPUs (AMD EPYC).", "HSE06 single point with band energies (20 atoms, 8 k-points, bands at 1 k-point): 15 s on 16 vCPUs (AMD EPYC).", "HSE06 single point, 4 runs (4 k-points, cell with vacuum): from 23 s (20 atoms) to 72 s (40 atoms) on 16 vCPUs (AMD EPYC), summing to 3.2 min.", "Together these used 7.5 vCPU-hours.", "These runs were for 4 cuts of its faces together."]}}